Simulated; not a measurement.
{"formula": "Rb2SrPbBr6", "space_group": "P2_1/c", "property": "electric field gradients and quadrupole couplings", "method": {"name": "r²SCAN+rVV10", "program": "dft", "known_error": "In our tests on 74 crystals, 83 quadrupole couplings of various elements lay typically 10% from the measured ones, and within 25% four times in five, though small ones can be far off."}, "notes": ["The gradients are for atoms at rest. Vzz is the tensor's principal value of largest size. A coupling is the size of eQVzz/h, for the isotope's tabulated quadrupole moment Q (Stone, IAEA, INDC(NDS)-0833, 2021). A site's number counts its element's sites in the structure's order.", "Spin–orbit coupling is left out, which can move the gradients at and beside Pb. In our tests it moved some heavy elements' by next to nothing, and Bi's in Bi₂Se₃ by over half.", "We haven't compared a gradient at Pb with measurement, so the known error doesn't cover it.", "The remaining notes are on the crystal's structure and ground state.", "Without spin–orbit coupling, the gap in r²SCAN+rVV10 of a halide of Tl or Pb is typically about 10% too narrow.", "With spin–orbit coupling a gap in r²SCAN+rVV10 is usually too narrow, so it needn't be nearer the real one than the gap without."], "structure": {"cell": {"a": 7.717, "b": 8.438, "c": 13.708, "beta": 123.76}, "sites": [["Rb", "4e", 0.2862, 0.0896, 0.7508], ["Sr", "2a", 0, 0, 0], ["Pb", "2d", 0.5, 0, 0.5], ["Br", "4e", 0.1341, 0.032, 0.251], ["Br", "4e", 0.2365, 0.6906, 0.0569], ["Br", "4e", 0.3772, 0.1906, 0.0564]], "relaxed_in": "r²SCAN+rVV10", "starting_structure": "a calculated one from the Alexandria database"}, "values": {"sites": {"Rb": {"Vzz_1e21_V_per_m2": -1.7, "asymmetry": 0.38, "isotope": "87Rb", "quadrupole_coupling_size_MHz": 5.5, "highest_NQR_line_MHz": 2.81}, "Sr": {"Vzz_1e21_V_per_m2": 0.94, "asymmetry": 0.15, "isotope": "87Sr", "quadrupole_coupling_size_MHz": 6.94, "highest_NQR_line_MHz": 1.15}, "Pb": {"Vzz_1e21_V_per_m2": 2.92, "asymmetry": 0.51}, "Br1": {"Vzz_1e21_V_per_m2": 11.9, "asymmetry": 0.32, "Vzz_axis": "towards a neighbouring Pb", "isotope": "79Br", "quadrupole_coupling_size_MHz": 89.0, "highest_NQR_line_MHz": 45.2}, "Br2": {"Vzz_1e21_V_per_m2": 11.6, "asymmetry": 0.04, "Vzz_axis": "at 12° to its shortest bond (to Pb)", "isotope": "79Br", "quadrupole_coupling_size_MHz": 86.7, "highest_NQR_line_MHz": 43.4}, "Br3": {"Vzz_1e21_V_per_m2": 12.2, "asymmetry": 0.11, "Vzz_axis": "towards a neighbouring Pb", "isotope": "79Br", "quadrupole_coupling_size_MHz": 91.4, "highest_NQR_line_MHz": 45.8}}}, "ground_state": {"method": "r²SCAN+rVV10", "program": "dft", "energy_above_hull_meV_per_atom": 27, "magnetic_order": "none"}, "notes_on_the_results": {"notes": ["By Löwdin's projections, Br1's p orbital along the axis of Vzz holds 1.75 electrons, and the two across it 1.90 each on average; Br2's p orbital along the axis of Vzz holds 1.75 electrons, and the two across it 1.90 each on average; Br3's p orbital along the axis of Vzz holds 1.75 electrons, and the two across it 1.90 each on average. These counts move charge from anions to cations, so they compare only between sites with like neighbours, and to about 0.03 electron. In our tests an imbalance of under 0.2 electron followed the gradient poorly."]}, "run_times": {"this_property": ["r²SCAN+rVV10 single point with electric field gradients (20 atoms, 60 k-points): 25 s on 16 vCPUs (Intel Xeon).", "r²SCAN+rVV10 single point (20 atoms, 60 k-points): 32 s on 16 vCPUs (Intel Xeon).", "Together these used 15 vCPU-minutes."]}}